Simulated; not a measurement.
{"formula": "TiIrPtAl", "space_group": "I-4m2", "property": "surface energy and work function", "of": {"face": "(1 0 1)", "terminations": ["Ti, with Ir at 0.88 Å beneath it as cut", "Pt, with Al at 0.88 Å beneath it as cut"]}, "method": {"name": "r²SCAN on a slab", "program": "dft", "known_error": "In our r²SCAN tests, work functions were 0.2 eV too low on average and up to 0.7 (37 faces of 16 crystals), and five elements' mean surface energies within 21% of measurement; compounds' are untested."}, "notes": ["The surface stress is rough: in our test on one face of a metal, it went from 0.8 to 1.9 N/m with the mesh and the thickness.", "The cut breaks 18.1 Ti–Pt (2.70 Å), 12.1 Ir–Pt (2.83 Å), 12.1 Ti–Al (2.83 Å), 6.0 Ir–Al (2.70 Å), 6.0 Pt–Al (2.70 Å) and 6.0 Ti–Ir (2.70 Å) bonds per nm², for the two new faces together.", "The slab's two sides differ, so its energy and stress are their means, and any pair of numbers is in the order of the terminations.", "The slab is bare and stoichiometric. A learned potential (PET-OMat) chose its cut and starting positions, from which r²SCAN relaxed it, with its middle held. A reconstruction may have been missed, and no other thickness was tried.", "The values leave out spin–orbit coupling."], "structure": {"cell": {"a": 4.007, "c": 7.249}, "sites": [["Ti", "2a", 0, 0, 0], ["Ir", "2c", 0, 0.5, 0.25], ["Pt", "2d", 0, 0.5, 0.75], ["Al", "2b", 0, 0, 0.5]], "relaxed_in": "r²SCAN", "starting_structure": "a calculated one from the Alexandria database", "slab": {"atoms": 16, "thickness_A": 14.0, "surface_cell": {"a": 4.01, "b": 4.6, "gamma": 115.8}}}, "values": {"mean_surface_energy_J_per_m2": 2.36, "work_function_eV": [3.0, 4.51], "mean_tensile_surface_stress_averaged_over_directions_N_per_m": 3.5, "outer_atoms_move_out_from_slab_middle_A": [{"Ti": -0.05}, {"Pt": -0.25}]}, "ground_state": {"method": "r²SCAN", "program": "dft", "energy_above_hull_meV_per_atom": 8, "magnetic_order": "none"}, "notes_on_the_results": {"notes": ["Another cut of this face gives 2.32 J/m², as the mean of its two sides."]}, "run_times": {"this_property": ["The learned potential PET-OMat, first guess at the structure, which DFT may not use (4 atoms): 6 s on 4 vCPUs (AMD EPYC).", "The learned potential PET-OMat, screening and relaxations of candidate slabs, 3 runs (at most 112 atoms): from 28 s (1 face) to 99 s (13 faces) on 16 vCPUs (AMD EPYC), summing to 2.6 min.", "r²SCAN relaxation in a fixed cell, 6 runs (cell with vacuum): from 27 s (16 atoms, 81 k-points, 5 steps) to 2.5 min (32 atoms, 40 k-points, 6 steps) on 16 vCPUs, summing to 6.6 min.", "r²SCAN single point, 8 runs: from 14 s (8 atoms, 1,800 k-points) to 1.9 min (28 atoms, 120 k-points, cell with vacuum) on 16 vCPUs, summing to 5.5 min.", "r²SCAN single point, 3 runs (4 atoms): from 79 s (3,528 k-points) to 83 s (3,724 k-points) on 4 vCPUs (Intel Xeon), summing to 4.0 min.", "Together these used 4.2 vCPU-hours.", "These runs were for 6 cuts of its faces together."]}}